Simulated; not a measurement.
{"formula": "RbH2I3O9", "space_group": "P1", "property": "point defect", "of": {"defect": "interstitial Rb"}, "method": {"name": "r²SCAN supercell at one k-point, searched from several starting structures in PBEsol, corrected for its size, and set against HSE06's band edges", "program": "VASP 6.6.1, with our DFT code for the band edges and the permittivity, and pydefect 0.10.1 for the correction"}, "notes": ["Charges from +1 to −3 were calculated, in a supercell of 60 atoms whose images lie 10.0 Å apart. There, at one mean-value k-point, away from Γ, VASP relaxed ten defect structures with PBEsol, and then, with r²SCAN, the best at each charge that the defect held. A relaxation stops, often at its first step in the second functional, once it is predicted to gain under 4 meV more in the first or 8 meV in the second, and that gain is counted. One that runs out of steps may have up to 50 meV left. The size correction (after Kumagai and Oba) uses a static permittivity of 6.9 to 14.0 by axis.", "The band edges are HSE06's, by our DFT code, 4.8 eV apart. Aligned by the mean electrostatic potential, HSE06's valence-band top lies 0.56 eV below r²SCAN's, and its conduction-band bottom 0.33 eV above r²SCAN's, whose gap is 3.95 eV with the supercell's settings. These values leave out spin–orbit coupling, which narrows the ground state's gap by 0.10 eV. Unless it is said below, a deep level stays put while those edges move, so its depth changes by that edge's shift.", "Only its likeliest places were calculated, so a lower one may have been missed. Only the nearest neighbours are listed, so longer bonds may be left out.", "The remaining notes are on the crystal's structure and ground state.", "The gap in r²SCAN is typically 20 to 30% too narrow, by our tests."], "caution": "Some of these results are doubtful; see the notes after them.", "values": {"stable_charges": null, "transition_levels": null, "formation_energy_with_fermi_level_at_valence_band_top_eV": null, "formation_energy_with_fermi_level_in_mid_gap_eV": null}, "structure": {"cell": {"a": 7.482, "b": 7.591, "c": 8.245, "alpha": 77.96, "beta": 85.04, "gamma": 82.76}, "sites": [["Rb", "1a", 0, 0, 0], ["Rb", "1a", 0.2767, 0.63, 0.3044], ["H", "1a", 0.1271, 0.8703, 0.6398], ["H", "1a", 0.1652, 0.3113, 0.6815], ["H", "1a", 0.5654, 0.2275, 0.4782], ["H", "1a", 0.7156, 0.4057, 0.8189], ["I", "1a", 0.2992, 0.5148, 0.8151], ["I", "1a", 0.4918, 0.1343, 0.2321], ["I", "1a", 0.5409, 0.9434, 0.8007], ["I", "1a", 0.7482, 0.6876, 0.4878], ["I", "1a", 0.7844, 0.5016, 0.0652], ["I", "1a", 0.9771, 0.1483, 0.4664], ["O", "1a", 0.0022, 0.5773, 0.0563], ["O", "1a", 0.0472, 0.355, 0.5002], ["O", "1a", 0.1034, 0.0015, 0.6488], ["O", "1a", 0.1792, 0.6534, 0.6457], ["O", "1a", 0.2297, 0.287, 0.7861], ["O", "1a", 0.2734, 0.0584, 0.2426], ["O", "1a", 0.3763, 0.7886, 0.9009], ["O", "1a", 0.4482, 0.2426, 0.4249], ["O", "1a", 0.4534, 0.3532, 0.0944], ["O", "1a", 0.5212, 0.4798, 0.7162], ["O", "1a", 0.5509, 0.851, 0.4999], ["O", "1a", 0.5955, 0.0179, 0.985], ["O", "1a", 0.6788, 0.6124, 0.308], ["O", "1a", 0.7409, 0.7832, 0.7954], ["O", "1a", 0.7581, 0.1626, 0.5759], ["O", "1a", 0.8251, 0.2812, 0.2043], ["O", "1a", 0.8308, 0.3875, 0.8754], ["O", "1a", 0.9103, 0.8381, 0.3819]], "relaxed_in": "r²SCAN", "starting_structure": "a measured one from the Crystallography Open Database"}, "ground_state": {"method": "r²SCAN", "program": "our DFT code", "energy_above_hull_meV_per_atom": 0, "magnetic_order": "none"}, "notes_on_the_results": {"notes": ["The defect's levels aren't settled, since at a charge of −3 the whole cell rearranged. Started from the same rearrangement, the perfect supercell gains nothing that matters in PBEsol, so the rearrangement is the defect's own, and reaches too far for this cell.", "The study goes on without counting those runs of the defect, so none of the numbers below is settled. That leaves no calculated state at a charge of −3, though one there may be stable. It may lie far lower, so any formation energy below may be far too high, and any charge beyond those that were calculated is a guess. As the Fermi level rises through the gap, the defect's charge goes from +1 to −1, then −2. (+1/−1) lies 2.59 eV above the valence-band top and 2.25 eV below the conduction-band bottom. It takes more than one electron at once (negative U), and there the charge 0 lies 0.12 eV higher with its electron self-trapped (and its self-interaction taken out). (−1/−2) lies 3.98 eV above the valence-band top and 0.86 eV below the conduction-band bottom. A missing state could only deepen the donor level.", "At a charge of +1, it has 6 O at 2.65 to 2.89 Å and 1 Rb at 3.04 Å, and one Rb atom has moved 0.9 Å away from it. At a charge of −1, it has 7 O at 2.72 to 3.28 Å and 1 Rb at 3.11 Å, and 3 O atoms have moved 1.2 to 1.3 Å off their sites. At a charge of −2, with one unpaired electron and 88% of the atoms' spin on one O and one I, it has 6 O at 2.63 to 3.06 Å and 1 Rb at 3.15 Å, and one I atom has moved 1.5 Å away from it.", "Formation energy, not settled: 3.28 eV with the Fermi level in mid-gap (0.86 eV at the valence-band top and 0.33 eV at the conduction-band bottom), with a chemical potential, counted from the element at 0 K, of −4.15 eV for Rb, in equilibrium with solid H₂O from the Materials Project and solid RbIO₃ from the Materials Project. By these energies the crystal can't form from H₂, I₂ and O₂ at 1000 K and 1 bar (−0.71 eV for H, −1.06 eV for I and −1.10 eV for O), so the growth that needs the least of those gases is taken, whether or not it is the best.", "At a charge of 0 the defect can capture a hole from the valence-band top, which frees 2.71 eV. Its luminescence isn't settled, since its levels aren't, so these numbers are only for information. The atoms then move, by 5.6 amu^½ Å in mass-weighted distance, and give 2.12 eV to phonons, so the emission peaks at 0.59 eV. Of that relaxation, 0.36 eV is the correction for the cell's size, mostly for the ions' polarisation beyond it. The motion and its forces are only those within the cell. By the forces that set off that motion, the phonons' mean energy is 54 meV, and so the Huang–Rhys factor is 39. That makes the band 0.80 eV wide at half its height in the cold, and 0.90 eV at 300 K. The two states' parabolas cross 0.04 eV up, which is the classical barrier to capture without light. Any error in HSE06's gap passes into these energies. This capture is at the level (+1/0), 2.71 eV above the valence-band top and 2.13 eV below the conduction-band bottom. That isn't among the levels above, since the state at a charge of 0 misses being stable by 0.12 eV where it comes nearest. In that state the electron traps itself. 35% of its orbital is on one I, with 42% in all on two O nearby. The I's 4 bonds to O, of 1.79 to 2.28 Å, lengthen by between 0.00 and 0.22 Å. At one O, the angle between its two bonds closes from 119° to 95°. Another bond of 1.56 Å, between one H and one O, shortens by 0.53 Å.", "At a charge of 0, −1 and −3 at least one starting structure didn't settle, or rearranged the whole cell, and is left out. At a charge of −1 or −2 the defect has more electrons than its kind usually holds. The extra electrons may be trapped on the host's atoms beside it, and no run shows whether they would be lower if trapped far away.", "These further numbers aren't settled. A state at a charge of −3 isn't counted, since the whole cell rearranged. If it is counted, then by r²SCAN's own states, at +1, 0, −1, −2 and −3, without the trapped one, (−1/−3) lies 1.47 eV below the conduction-band bottom."], "on_the_method": {"known_error": "This sort of defect wasn't checked systematically, but donors' levels deeper than 0.1 eV were 0.4 eV from measured ones on average, and anion vacancies' 0.6 eV; formation energies were 0.5 eV off for Schottky and Frenkel pairs, nearly all in halides, and a like calculation of neutral oxygen vacancies was 0.8 eV off."}}, "run_times": {"this_property": ["Our DFT code, r²SCAN single point (30 atoms, 3×3×3 k-mesh): 15 s on 16 vCPUs (AMD EPYC).", "Our DFT code, HSE06 single point with band energies (30 atoms, 18 k-points, bands at 4 k-points): 5.5 min on 16 vCPUs (AMD EPYC).", "Our DFT code, r²SCAN single point with band energies (30 atoms, 48 k-points, bands at 4 k-points): 19 s on 16 vCPUs (AMD EPYC).", "Our DFT code, r²SCAN DFPT Γ-point phonons, permittivity and Born charges with their ground state (30 atoms, 3×3×3 k-mesh, further k-points of its own for the field's response): 2.9 min on 16 vCPUs (AMD EPYC).", "pydefect, finite-size charge corrections, 18 runs: 2 to 4 s each on 4 vCPUs (AMD EPYC), summing to 49 s.", "Its runs, timed or not, include those on the perfect crystal, and any on an element, but not those behind its hull of competing phases."]}}